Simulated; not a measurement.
{"formula": "C12H18N8O2", "space_group": "P-1", "property": "electric field gradients and quadrupole couplings", "method": {"name": "r²SCAN+rVV10", "program": "dft", "known_error": "In our tests on 74 crystals, 83 quadrupole couplings of various elements lay typically 10% from the measured ones, and within 25% four times in five, though small ones can be far off."}, "notes": ["The gradients are for atoms at rest. Vzz is the tensor's principal value of largest size. A coupling is the size of eQVzz/h, for the isotope's tabulated quadrupole moment Q (Stone, IAEA, INDC(NDS)-0833, 2021). A site's number counts its element's sites in the structure's order.", "Our tests had no ²H, and no ¹⁴N in a molecule. Where water or a CH₃, NH₃ or NH₄ group turns, a measured coupling is an average, and can be far smaller.", "The remaining notes are on the crystal's structure and ground state.", "In a crystal of molecules, the gap in r²SCAN+rVV10 was typically 35 to 45% narrower than by G₀W₀ in our tests."], "caution": "Some of these results are doubtful; see the notes after them.", "values": {"sites": {"C1": {"Vzz_1e21_V_per_m2": 3.15, "asymmetry": 0.37}, "C2": {"Vzz_1e21_V_per_m2": -3.65, "asymmetry": 0.34}, "C3": {"Vzz_1e21_V_per_m2": 0.65, "asymmetry": 0.93}, "C4": {"Vzz_1e21_V_per_m2": -3.79, "asymmetry": 0.13}, "C5": {"Vzz_1e21_V_per_m2": -3.56, "asymmetry": 0.09}, "C6": {"Vzz_1e21_V_per_m2": 3.98, "asymmetry": 0.23}, "H1": {"Vzz_1e21_V_per_m2": 2.71, "asymmetry": 0.04, "isotope": "2H", "quadrupole_coupling_size_MHz": 0.187, "highest_NQR_line_MHz": 0.142}, "H2": {"Vzz_1e21_V_per_m2": 2.7, "asymmetry": 0.03, "isotope": "2H", "quadrupole_coupling_size_MHz": 0.186, "highest_NQR_line_MHz": 0.141}, "H3": {"Vzz_1e21_V_per_m2": 3.01, "asymmetry": 0.19, "isotope": "2H", "quadrupole_coupling_size_MHz": 0.208, "highest_NQR_line_MHz": 0.165}, "H4": {"Vzz_1e21_V_per_m2": 3.7, "asymmetry": 0.14, "isotope": "2H", "quadrupole_coupling_size_MHz": 0.256, "highest_NQR_line_MHz": 0.201}, "H5": {"Vzz_1e21_V_per_m2": 2.44, "asymmetry": 0.03, "isotope": "2H", "quadrupole_coupling_size_MHz": 0.168, "highest_NQR_line_MHz": 0.127}, "H6": {"Vzz_1e21_V_per_m2": 2.71, "asymmetry": 0.07, "isotope": "2H", "quadrupole_coupling_size_MHz": 0.187, "highest_NQR_line_MHz": 0.144}, "H7": {"Vzz_1e21_V_per_m2": 2.65, "asymmetry": 0.02, "isotope": "2H", "quadrupole_coupling_size_MHz": 0.183, "highest_NQR_line_MHz": 0.139}, "H8": {"Vzz_1e21_V_per_m2": 2.67, "asymmetry": 0.07, "isotope": "2H", "quadrupole_coupling_size_MHz": 0.184, "highest_NQR_line_MHz": 0.142}, "H9": {"Vzz_1e21_V_per_m2": 2.89, "asymmetry": 0.04, "isotope": "2H", "quadrupole_coupling_size_MHz": 0.2, "highest_NQR_line_MHz": 0.152}, "O": {"Vzz_1e21_V_per_m2": 12.1, "asymmetry": 0.98, "isotope": "17O", "quadrupole_coupling_size_MHz": 7.46, "highest_NQR_line_MHz": 1.98}, "N1": {"Vzz_1e21_V_per_m2": -7.03, "asymmetry": 0.29, "Vzz_axis": "at 90° to the line to its nearest atom, an H", "isotope": "14N", "quadrupole_coupling_size_MHz": 3.47, "highest_NQR_line_MHz": 2.85}, "N2": {"Vzz_1e21_V_per_m2": 6.0, "asymmetry": 0.99, "isotope": "14N", "quadrupole_coupling_size_MHz": 2.97, "highest_NQR_line_MHz": 2.96}, "N3": {"Vzz_1e21_V_per_m2": 2.0, "asymmetry": 0.15, "Vzz_axis": "towards a neighbouring C", "isotope": "14N", "quadrupole_coupling_size_MHz": 0.989, "highest_NQR_line_MHz": 0.779}, "N4": {"Vzz_1e21_V_per_m2": -6.79, "asymmetry": 0.83, "Vzz_axis": "towards a neighbouring C", "isotope": "14N", "quadrupole_coupling_size_MHz": 3.36, "highest_NQR_line_MHz": 3.21}}}, "structure": {"cell": {"a": 7.532, "b": 7.278, "c": 7.849, "alpha": 97.68, "beta": 108.3, "gamma": 113.17}, "sites": [["C", "2i", 0.0312, 0.3854, 0.2579], ["C", "2i", 0.0492, 0.302, 0.0902], ["C", "2i", 0.0733, 0.0738, 0.5989], ["C", "2i", 0.1185, 0.7848, 0.0848], ["C", "2i", 0.2453, 0.3184, 0.1053], ["C", "2i", 0.3033, 0.1257, 0.6532], ["H", "2i", 0.0274, 1.0036, 0.7031], ["H", "2i", 0.0587, 0.2182, 0.6155], ["H", "2i", 0.1666, 0.5702, 0.6327], ["H", "2i", 0.2826, 0.6847, 0.8732], ["H", "2i", 0.3275, 0.3242, 0.4814], ["H", "2i", 0.3251, -0.0138, 0.6516], ["H", "2i", 0.3492, 0.1096, 0.4034], ["H", "2i", 0.3986, 0.2361, 0.7934], ["H", "2i", 0.4495, 0.6923, 0.4185], ["O", "2i", 0.1899, 0.4682, 0.4141], ["N", "2i", 0.1535, 0.6267, 0.7521], ["N", "2i", 0.2596, 0.8553, 0.2311], ["N", "2i", 0.3885, 0.2238, 0.522], ["N", "2i", 0.4107, 0.3331, 0.1253]], "relaxed_in": "r²SCAN+rVV10", "starting_structure": "a measured one from the Crystallography Open Database"}, "ground_state": {"method": "r²SCAN+rVV10", "program": "dft", "energy_above_hull_meV_per_atom": 170, "magnetic_order": "none"}, "notes_on_the_results": {"notes": ["By Löwdin's projections, N1's p orbital along the axis of Vzz holds 1.65 electrons, and the two across it 1.29 each on average; N2's p orbital along the axis of Vzz holds 1.10 electrons, and the two across it 1.37 each on average; N4's p orbital along the axis of Vzz holds 1.49 electrons, and the two across it 1.15 each on average. These counts move charge from anions to cations, so they compare only between sites with like neighbours, and to about 0.03 electron. In our tests such counts followed large changes of a gradient, but not always those of about 10%.", "Where the asymmetry is near 1, Vzz's sign and axis say little."]}, "run_times": {"this_property": ["r²SCAN+rVV10 single point with electric field gradients (40 atoms, 120 k-points): 14 s on 16 vCPUs (AMD EPYC).", "r²SCAN+rVV10 single point (40 atoms, 120 k-points): 21 s on 16 vCPUs (AMD EPYC).", "Together these used 9.3 vCPU-minutes."]}}